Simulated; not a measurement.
{"formula": "K6Ti2O7", "space_group": "P2_1/c", "property": "orbital make-up of the electronic states", "method": {"name": "r²SCAN, with Löwdin's projections of the states", "program": "our DFT code", "known_error": "In our tests on 61 crystals, our DFT code and VASP agreed within 0.05 eV on a centre and 1 point on a share nine times in ten, but another choice of orbitals often changes a share by 10 to 60% of itself, and typically moves a centre by 0.1 eV, or by 0.3 for an early metal's d and 0.7 for a metal's p."}, "notes": ["Our DFT code projects the states on free atoms' orbitals, made orthogonal by Löwdin's method, and our own script averages over energy, so counts and shares are approximate.", "A shell's centre is the mean energy of the middle 80% of its filled states, over all its element's atoms, and its marks are the means around their 10% and 90% points. Its count includes its share of the bonds, so a formally empty shell has one too.", "What a shell has below the lowest energy that is counted, as in the 2s bands of N, O and F, is left out, so its count can be short.", "Energies are from the valence-band top, and states are counted down to −12 eV, or −17 for K 3p. A shell may have gaps between its marks, so its centre is a mean and needn't be a level. Weight in a distant band can pull a mark far out, and the centre too.", "The shares of the highest filled and the lowest empty state are means over any states that are degenerate with them. Those within 0.3 eV can differ, since a flatter band nearby can outweigh that state.", "The remaining notes are on the crystal's structure and ground state.", "In a wide-gap oxide of Ti, V, Nb, Ta, Mo or W, the gap in r²SCAN is typically 0 to 15% below the measured edge of absorption, by our tests."], "caution": "Some of these results are doubtful; see the notes after them.", "values": {"filled_shells": {"K 3p": {"electrons_per_atom": 6.0, "centre_eV": -12.11, "lower_mark_eV": -12.6, "upper_mark_eV": -11.6}, "Ti 3d": {"electrons_per_atom": 2.2, "centre_eV": -1.76, "lower_mark_eV": -2.7, "upper_mark_eV": -1.2}, "O 2p": {"electrons_per_atom": 5.1, "centre_eV": -1.09, "lower_mark_eV": -2.3, "upper_mark_eV": -0.2}}, "shares_within_0.3_eV_of_the_valence_band_top_percent": {"O 2p": 97, "the rest": 3}, "shares_within_0.3_eV_of_the_conduction_band_bottom_percent": {"Ti 3d": 3, "O 2p": 2, "the rest": 95}, "shares_of_the_highest_filled_state_percent": {"O 2p": 97, "the rest": 3}, "shares_of_the_lowest_empty_state_percent": {"Ti 3d": 1, "O 2p": 1, "the rest": 98}}, "structure": {"cell": {"a": 6.554, "b": 9.266, "c": 11.287, "beta": 123.37}, "sites": [["K", "4e", 0.09, 0.2047, 0.2187], ["K", "4e", 0.2949, 0.5261, 0.0455], ["K", "4e", 0.4427, 0.1563, 0.0669], ["Ti", "4e", 0.1913, 0.6447, 0.6337], ["O", "2a", 0, 0, 0], ["O", "4e", -0.0013, 0.6985, 0.0726], ["O", "4e", 0.2618, 0.5969, 0.8065], ["O", "4e", 0.4654, 0.6748, 0.6356]], "relaxed_in": "r²SCAN", "starting_structure": "a measured one from the Crystallography Open Database"}, "ground_state": {"method": "r²SCAN", "program": "our DFT code", "energy_above_hull_meV_per_atom": 3, "magnetic_order": "none"}, "notes_on_the_results": {"notes": ["The highest energy at which K 3p holds most of the states is −11.41 eV, and the next band begins 8.35 eV above that.", "The rest of the states lies in shells that aren't named, such as most elements' outer s, or in no orbital, as between the atoms. At the conduction-band bottom it is so large that the named shells are a poor description. Most metals' empty p shells aren't projected on, so their neighbours' counts and shares take in part of that weight."]}, "run_times": {"this_property": ["Our DFT code, r²SCAN single point with density of states (30 atoms, 36 k-points, 324-point k-mesh for the density of states): 83 s on 16 vCPUs (AMD EPYC)."]}}